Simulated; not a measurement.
{"formula": "Be2C", "space_group": "Fm-3m", "property": "point defect", "of": {"defect": "Cu on Be's site"}, "method": {"name": "HSE06 supercell at one k-point, with the atoms held where r²SCAN left them after a search in PBEsol, and corrected for its size", "program": "VASP 6.6.1, with our DFT code for the band gap and the permittivities, and pydefect 0.10.1 for the correction"}, "notes": ["Where Cu has a partly filled d or f shell, its levels are less sure, since its structures and spins come from semilocal functionals, and a hybrid too can misplace such a shell.", "Only the nearest neighbours are listed, so longer bonds may be left out.", "A shallow level's depth isn't the hybrid's own, since the model takes its mass and permittivity from the study in r²SCAN.", "The remaining notes are on the crystal's structure and ground state.", "The gap in r²SCAN is typically 20 to 30% too narrow, by our tests."], "caution": "Some of these results are doubtful; see the notes after them.", "structure": {"cell": {"a": 4.321}, "sites": [["Be", "8c", 0.25, 0.25, 0.25], ["C", "4a", 0, 0, 0]], "relaxed_in": "r²SCAN", "starting_structure": "a measured one from the Crystallography Open Database"}, "values": {"host_band_gap_eV": 1.91, "stable_charges": [0, -1], "transition_levels": [{"charges": "0/-1", "above_valence_band_eV": 0.05, "below_conduction_band_eV": 1.86, "kind": "shallow acceptor"}]}, "ground_state": {"method": "r²SCAN", "program": "our DFT code", "energy_above_hull_meV_per_atom": 0, "magnetic_order": "none"}, "notes_on_the_results": {"notes": ["Charges from +1 to −3 were calculated, in a supercell of 108 atoms whose images lie 9.7 Å apart. There, at one mean-value k-point, away from Γ, VASP relaxed 15 defect structures with PBEsol, and then, with r²SCAN, the best at each charge that the defect held. A relaxation stops, often at its first step in the second functional, once it is predicted to gain under 4 meV more in the first or 8 meV in the second, and that gain is counted. One that runs out of steps may have up to 50 meV left. The size correction (after Kumagai and Oba) uses a static permittivity of 14.5.", "VASP then ran HSE06 on two of the defect's structures and on the perfect cell, with the atoms held. Those are the states that were stable in r²SCAN or might become so, with any other spin that lay lowest in PBEsol but that neither of the two could hold, and the hybrid hasn't tested any other charge. The valence-band top is the perfect cell's highest level, moved by r²SCAN's step from its k-point to the true top, and the gap of 1.9 eV is HSE06's by our DFT code.", "As the Fermi level rises through the gap, the defect's charge goes from 0 to −1. (0/−1) is shallow: no deeper state of its hole was found, and a hydrogen-like model with a calculated band mass of 0.74 free-electron masses binds it by roughly 0.048 eV. No positive state was found to be stable in the gap.", "Counting from the valence-band top, the study from r²SCAN's energies, in the same gap, has (0/−1) shallow, about 0.048 eV from the valence-band top by a hydrogen-like model.", "At a charge of −1, it has 4 C at 2.01 Å and 6 Be at 2.17 Å, where Be had 4 C at 1.87 Å and 6 Be at 2.16 Å.", "In HSE06 some of the charge is in a band at a charge of 0, so that state is left out.", "These further numbers aren't settled. A state at a charge of 0 isn't counted, since some of the charge is in a band. If it is counted, then by HSE06's own states, at 0 and −1, (0/−1) lies 0.26 eV above the valence-band top. The energy of so spread a hole depends on the cell. At its one k-point, the perfect crystal's highest filled level lies 0.19 eV below the valence-band top, and the hole gains up to 0.18 eV by exchange with itself."], "on_the_method": {"known_error": "Only two deep acceptors' levels were checked, which were 0.06 and 0.13 eV deeper than measured."}}, "run_times": {"this_property": ["Our DFT code, r²SCAN single point (3 atoms, 432 k-points): 4 s on 4 vCPUs (AMD EPYC).", "Our DFT code, HSE06 single point with band energies (3 atoms, 432 k-points, bands at 1 k-point): 5 s on 16 vCPUs (AMD EPYC).", "Our DFT code, r²SCAN single point with band energies (3 atoms, 10×10×10 k-mesh, bands at 4 k-points): 4 s on 4 vCPUs (AMD EPYC).", "Our DFT code, r²SCAN DFPT Γ-point phonons, permittivity and Born charges with their ground state (3 atoms, 432 k-points, further k-points of its own for the field's response): 6 s on 4 vCPUs (AMD EPYC).", "pydefect, finite-size charge corrections, 15 runs: 2 to 3 s each on 4 vCPUs, summing to 33 s.", "Its runs, timed or not, include those on the perfect crystal, and the semilocal search for the defect's structures."]}}